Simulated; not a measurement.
{"case": "O as an interstitial at the interface of TiSi(001) on Si(111)", "method": "The results below are calculated by density functional theory, and not measured. Each follows the name of its functional. The learned potential PET-MAD relaxed 218 starting structures. From its lowest, the roomiest holes and displacements of the best, r²SCAN in our DFT code (PAW, 500 eV, Gaussian smearing of 0.1 eV) relaxed 25 to 0.02 eV/Å on a shifted 3×3 k-mesh, and gave the listed sites' values on 6×6. The slab has a dipole correction. Its two ends are held, at the distance that PET-MAD's relaxation or else the clean cell gave, unless r²SCAN's stress across it was over 0.3 GPa and so reset that. HSE06, also in our DFT code, ran on the whole cell at r²SCAN's structures. Its value is its difference from r²SCAN on 4×4, added to r²SCAN's. Taking that on 3×3 instead moves the energies and shifts that are given by up to 0.01 eV. For 4 of HSE06's sites our DFT code warned that a state with a gap or unpaired electrons might lie lower, which wasn't pursued. Band edges are the bulk crystal's in the same functional, placed in the cell by the potential at its atoms. For the lower density, only each region's lowest site, and any undistorted rival of a distorted one, were relaxed again by r²SCAN in a wider cell, with spin where they had it and values on 3×3. The meshes leave a change of under about 0.03 eV between the densities unresolved. A site has spin only where a moment is given. Nothing has spin–orbit coupling.", "check_against_measurements": "This method failed its check against measurements: r²SCAN missed 14 segregation and partition energies at silicides and germanides by 0.46 eV (root mean square), against 0.28 eV for guessing zero, though nearly all of those rest on one study each and about half weren't at equilibrium. Its shifts at the lowest site missed 22 measured changes in the effective barrier, mostly at unknown densities of dopant, by 0.26 eV, against 0.29 eV for guessing no change, and had the right sign for only 11 of the 15 that were 0.1 eV or more. No measurement tested the segregation energy from the semiconductor's interior, which site is lowest, the barriers themselves, or any value in HSE06 or at the lower density.", "numerical_checks": "In 24 cases at contacts, r²SCAN single points in VASP came within 0.08 eV of our DFT code's for one segregation energy each and any shift, and a finer k-mesh moved those by up to 0.04 eV. A longer search found no lower site for that energy but for a form of Se in Si that only a dense sheet can take. A slab thinner by a fifth moved four dopants' energies at one contact by up to 0.07 eV from the semiconductor's interior and 0.13 eV from the metal's.", "limits": "This is one ordered interface at 0 K, with one dopant atom in each cell. It has no steps, dislocations, vacancies, clusters or second phases, which can dominate a real sample, and nothing tests whether so much of the dopant would dissolve.", "interface": "Calculated figures here are r²SCAN's, unless another method is named. TiSi (FeB type, space group Pnma, with a = 6.51, b = 3.63 and c = 4.99 Å before straining) is laid with its (001) face on Si(111), and its [0 1 0] direction along the semiconductor's [1 0 −1]. The semiconductor has r²SCAN's own lattice, and the contact is strained to fit it, by +6.0% along that direction and +2.5% across it. That leaves it under a mean tension of 7.7 GPa, which a relaxed film lacks. That stress lowers a dopant's energy inside the contact by about 0.24 eV for each 5 Å³ that it adds, and does the opposite for one that shrinks the crystal. This orientation was picked because it fits a small cell, and needn't be the one in which a real film grows. The Si ends in a plane of 4 Si. The next plane has 2 Ti and 2 Si, and the one over it 2 Ti and 2 Si. The bonds from the semiconductor to the contact, up to 1.2 times the sum of the covalent radii, are 10 Si–Ti of 2.65 to 2.97 Å and 2 Si–Si of 2.34 Å. The slab has 29 Å of the semiconductor under 16 Å of the contact. The contact's far face is held on the strained crystal's sites, and is bare. Hydrogen closes every bond of the semiconductor's far face. The learned potential PET-MAD searched over where each crystal ends and how the two lie, with single atoms of Ti and Si added or removed, and r²SCAN relaxed 4 of its lowest structures. The lowest of those was taken. Short anneals with that potential then found no lower arrangement of the same atoms. The search may have missed a lower structure, and kept only abrupt ones, so any mixing or further reaction of the two crystals is left out. The structure wasn't compared with a measured one.", "definitions": "The segregation energy is that of the cell with O on the lowest site found at the interface, less that with it on the lowest found in one side's interior, both as an interstitial. It is negative where the dopant prefers the interface, which reaches from about 3.0 Å under the boundary to 3.8 Å over it. The boundary is the height at which Si, below, meets TiSi. The energies in sites count from that lowest site at the interface. Every cell is neutral and has one dopant, so in an interior too the dopants form a sheet. Its carriers can pass to the other side, 1 to 2 nm away, so that reference isn't a bulk crystal's at a set Fermi level. The shift is the doped cell's barrier for electrons less the clean cell's, from the electrostatic potential at the deep atoms of each side, so that it includes any band bending in the first 1 to 2 nm. The barrier for holes changes by as much the other way. A barrier lies between the Fermi level and a band edge of bulk Si, and is negative where the Fermi level is in that band. O was also tried in place of Si or Ti, with DFT only where the potential put that near the lowest. Sites that replace different atoms are compared at the chemical potentials that the crystals Si and TiSi set.", "warnings": ["In r²SCAN the fit leaves TiSi under a mean tension of 7.7 GPa, which can move a misfitting dopant's energy there by tenths of an eV from a relaxed film's.", "Some of these results are doubtful; see the notes after them."], "dopant_density_in_1e14_per_cm2": 1.95, "segregation_energy_eV": {"from the interior of Si": {"r2SCAN": -0.09, "HSE06": 0.04}, "from the interior of TiSi": {"r2SCAN": -0.67, "HSE06": -0.67}}, "electron_barrier_shift_eV": {"r2SCAN": -0.06, "HSE06": -0.06}, "lowest_site_at_the_interface": {"relaxed_in": "r2SCAN", "place": "the interface", "sort": "as an interstitial", "height_over_the_boundary_A": 1.5, "neighbours": "1 Si at 1.69 Å and 3 Ti at 2.05 to 2.10 Å"}, "partition_energy_eV": {"inside TiSi less inside Si": {"r2SCAN": 0.59, "HSE06": 0.71}}, "barriers_eV": {"r2SCAN": {"clean": {"for electrons": 0.24, "for holes": 0.53}, "doped": {"for electrons": 0.18, "for holes": 0.59}}, "HSE06": {"clean": {"for electrons": 0.35, "for holes": 0.8}, "doped": {"for electrons": 0.29, "for holes": 0.86}}}, "at_a_lower_density_in_r2SCAN": {"dopant_density_in_1e14_per_cm2": 0.49, "segregation_energy_eV": {"from the interior of Si": -0.13, "from the interior of TiSi": -0.61}, "electron_barrier_shift_eV": -0.02, "neighbours_at_the_interface": "1 Si at 1.69 Å and 3 Ti at 2.03 to 2.09 Å"}, "sites": [{"relaxed_in": "r2SCAN", "place": "the interior of Si", "sort": "as an interstitial", "height_over_the_boundary_A": -12.4, "neighbours": "2 Si at 1.61 Å", "counts_as_the_interface": false, "energy_eV": {"r2SCAN": 0.09, "HSE06": -0.04}}, {"relaxed_in": "r2SCAN", "place": "the interface", "sort": "as an interstitial", "height_over_the_boundary_A": -3.0, "neighbours": "2 Si at 1.62 to 1.63 Å", "counts_as_the_interface": true, "energy_eV": {"r2SCAN": 0.05}, "electron_barrier_shift_eV": {"r2SCAN": -0.06}}, {"relaxed_in": "r2SCAN", "place": "the interface", "sort": "as an interstitial", "height_over_the_boundary_A": -0.8, "neighbours": "2 Si at 1.67 to 1.70 Å and 1 Ti at 2.10 Å", "counts_as_the_interface": true, "energy_eV": {"r2SCAN": 0.01, "HSE06": -0.11}, "electron_barrier_shift_eV": {"r2SCAN": -0.09, "HSE06": -0.11}}, {"relaxed_in": "r2SCAN", "place": "the interface", "sort": "as an interstitial", "height_over_the_boundary_A": 0.2, "neighbours": "1 Si at 1.65 Å and 2 Ti at 2.02 to 2.17 Å", "counts_as_the_interface": true, "energy_eV": {"r2SCAN": 0.11}, "electron_barrier_shift_eV": {"r2SCAN": -0.06}}, {"relaxed_in": "r2SCAN", "place": "the interface", "sort": "as an interstitial", "height_over_the_boundary_A": 1.5, "neighbours": "1 Si at 1.69 Å and 3 Ti at 2.05 to 2.10 Å", "counts_as_the_interface": true, "energy_eV": {"r2SCAN": 0.0, "HSE06": 0.0}, "electron_barrier_shift_eV": {"r2SCAN": -0.06, "HSE06": -0.06}}, {"relaxed_in": "r2SCAN", "place": "the interior of TiSi", "sort": "as an interstitial", "height_over_the_boundary_A": 6.7, "neighbours": "1 Si at 1.70 Å and 3 Ti at 1.99 to 2.06 Å", "counts_as_the_interface": false, "energy_eV": {"r2SCAN": 0.67, "HSE06": 0.67}}], "change_in_an_electrons_potential_energy": {"about": "In r²SCAN, with the dopant on that lowest site: the median over the other atoms in slices of 4 Å, against the deep atoms of Si.", "height_over_the_boundary_A": [-30, -27, -22, -18, -14, -10, -5, -1, 2, 6, 10, 14, 17], "eV": [0.0, 0.0, 0.0, 0.0, 0.0, 0.0, -0.01, -0.02, 0.1, 0.06, 0.06, 0.06, 0.06]}, "structures": {"about": "Cartesian positions in Å, both relaxed in r²SCAN. The doped one has the lowest site at the interface, and began from PET-MAD's relaxed structure. Atoms count from 1.", "cell": [[7.6993, 0.0, 0.0], [-3.8496, 6.6678, 0.0], [0.0, 0.0, 61.125]], "boundary_z": 38.04, "held_atoms": [1, 2, 8, 9, 15, 16, 22, 23, 29, 30, 31, 32, 119, 120, 121, 122, 137, 138, 139, 140], "clean": ["Si -1.911 3.332 7.995", "Si 0.014 4.444 8.755", "Si 0.013 4.444 11.110", "Si 1.937 5.555 11.896", "Si 1.936 5.555 14.253", "Si -3.839 6.666 15.039", "Si -3.840 6.666 17.397", "Si -3.835 6.666 7.995", "Si 1.939 1.110 8.755", "Si 1.938 1.110 11.110", "Si 3.862 2.221 11.897", "Si 3.861 2.221 14.253", "Si -1.914 3.333 15.040", "Si -1.915 3.333 17.397", "Si 1.939 3.333 7.995", "Si 3.864 4.444 8.755", "Si 3.862 4.443 11.110", "Si -1.913 5.555 11.896", "Si -1.914 5.555 14.253", "Si 0.011 6.666 15.040", "Si 0.010 6.666 17.397", "Si 0.014 6.666 7.995", "Si 5.788 1.110 8.754", "Si 5.787 1.110 11.109", "Si 0.012 2.221 11.896", "Si 0.011 2.221 14.253", "Si 1.935 3.333 15.039", "Si 1.934 3.333 17.397", "H -1.911 3.333 6.500", "H -3.835 6.666 6.500", "H 1.939 3.333 6.500", "H 0.014 6.666 6.500", "Si 1.934 1.110 18.183", "Si 1.933 1.110 20.540", "Si 3.857 2.221 21.327", "Si 3.856 2.220 23.685", "Si -1.919 3.334 24.468", "Si -1.919 3.334 26.824", "Si 0.005 4.440 27.617", "Si 0.004 4.436 29.976", "Si 1.928 5.563 30.738", "Si 0.009 4.444 18.184", "Si 0.008 4.444 20.542", "Si 1.932 5.556 21.327", "Si 1.931 5.556 23.684", "Si -3.844 6.666 24.474", "Si -3.844 6.665 26.832", "Si 1.929 1.114 27.612", "Si 1.929 1.118 29.968", "Si 3.854 2.213 30.777", "Si 5.783 1.110 18.183", "Si 5.782 1.110 20.540", "Si 0.007 2.221 21.327", "Si 0.006 2.220 23.685", "Si 1.931 3.334 24.468", "Si 1.930 3.334 26.824", "Si 3.854 4.440 27.617", "Si 3.854 4.436 29.976", "Si -1.921 5.563 30.738", "Si 3.859 4.444 18.184", "Si 3.858 4.444 20.541", "Si -1.917 5.556 21.327", "Si -1.918 5.556 23.684", "Si 0.006 6.666 24.474", "Si 0.005 6.665 26.832", "Si 5.779 1.114 27.612", "Si 5.779 1.118 29.968", "Si 0.004 2.213 30.777", "Si 1.928 5.552 33.089", "Si 3.853 6.650 33.889", "Si 3.854 6.508 36.248", "Si 1.929 1.112 36.905", "Si 3.853 2.230 33.144", "Si -1.921 3.356 33.908", "Si -1.919 3.413 36.254", "Si 0.005 4.318 37.330", "Si -1.921 5.552 33.089", "Si 0.003 6.650 33.889", "Si 0.005 6.508 36.248", "Si 5.778 1.112 36.905", "Si 0.004 2.230 33.144", "Si 1.928 3.356 33.908", "Si 1.931 3.412 36.254", "Si 3.854 4.318 37.329", "Ti 3.850 0.191 38.874", "Ti 1.938 0.978 41.368", "Ti 1.942 4.368 42.406", "Ti 3.853 3.527 39.925", "Si 0.012 5.848 41.343", "Si 1.928 2.022 39.066", "Si 1.931 5.351 39.881", "Si 3.861 2.545 42.335", "Ti 3.857 0.167 43.737", "Si 1.935 2.013 43.801", "Ti 0.000 0.191 38.874", "Ti 5.788 0.978 41.368", "Ti -1.908 4.368 42.406", "Ti 0.004 3.527 39.925", "Si 3.862 5.848 41.343", "Si 5.778 2.022 39.066", "Si -1.918 5.351 39.881", "Si 0.011 2.545 42.335", "Ti 0.007 0.167 43.737", "Si 5.784 2.013 43.801", "Ti 1.942 1.039 46.177", "Ti 1.941 4.378 47.307", "Ti 3.857 3.505 44.856", "Si 0.013 5.871 46.235", "Si 1.935 5.334 44.803", "Si 3.862 2.540 47.241", "Ti 3.855 0.166 48.613", "Ti 1.939 1.039 51.080", "Ti 1.932 4.351 52.161", "Ti 3.854 3.508 49.744", "Si 0.008 5.880 51.119", "Si 1.933 2.002 48.684", "Si 1.932 5.345 49.681", "Si 3.856 2.541 52.131", "Ti 3.848 0.161 53.492", "Ti 3.848 3.495 54.625", "Si 1.923 2.001 53.554", "Si 1.923 5.335 54.562", "Ti 5.791 1.040 46.176", "Ti -1.909 4.378 47.307", "Ti 0.008 3.505 44.856", "Si 3.863 5.871 46.235", "Si -1.915 5.334 44.803", "Si 0.012 2.540 47.241", "Ti 0.005 0.166 48.613", "Ti 5.789 1.039 51.080", "Ti -1.917 4.351 52.161", "Ti 0.005 3.508 49.744", "Si 3.858 5.880 51.119", "Si 5.782 2.002 48.684", "Si -1.917 5.345 49.681", "Si 0.007 2.541 52.131", "Ti -0.002 0.161 53.492", "Ti -0.002 3.495 54.625", "Si 5.773 2.001 53.554", "Si -1.926 5.335 54.562"], "doped": ["Si -1.911 3.332 7.986", "Si 0.014 4.444 8.746", "Si 0.002 4.435 11.099", "Si 1.925 5.546 11.885", "Si 1.915 5.539 14.241", "Si -3.862 6.650 15.026", "Si -3.872 6.643 17.382", "Si -3.835 6.666 7.986", "Si 1.939 1.110 8.746", "Si 1.927 1.101 11.100", "Si 3.850 2.212 11.885", "Si 3.839 2.205 14.241", "Si -1.937 3.316 15.026", "Si -1.947 3.310 17.382", "Si 1.939 3.333 7.986", "Si 3.864 4.444 8.746", "Si 3.851 4.435 11.100", "Si -1.925 5.546 11.885", "Si -1.935 5.539 14.241", "Si -0.012 6.650 15.026", "Si -0.022 6.643 17.383", "Si 0.014 6.666 7.986", "Si 5.788 1.110 8.745", "Si 5.776 1.102 11.099", "Si 0.000 2.212 11.885", "Si -0.010 2.205 14.241", "Si 1.913 3.316 15.026", "Si 1.902 3.310 17.382", "H -1.911 3.333 6.491", "H -3.835 6.666 6.491", "H 1.939 3.333 6.491", "H 0.014 6.666 6.491", "Si 1.900 1.086 18.166", "Si 1.890 1.080 20.522", "Si 3.813 2.190 21.307", "Si 3.803 2.184 23.663", "Si -1.975 3.296 24.445", "Si -1.986 3.291 26.799", "Si -0.063 4.395 27.585", "Si -0.077 4.383 29.939", "Si 1.839 5.509 30.701", "Si -0.024 4.420 18.168", "Si -0.034 4.414 20.525", "Si 1.889 5.526 21.309", "Si 1.880 5.521 23.665", "Si -3.897 6.629 24.456", "Si -3.906 6.624 26.814", "Si 1.868 1.072 27.590", "Si 1.861 1.071 29.945", "Si 3.782 2.167 30.761", "Si 5.750 1.086 18.167", "Si 5.741 1.080 20.523", "Si -0.036 2.190 21.310", "Si -0.046 2.185 23.667", "Si 1.878 3.297 24.447", "Si 1.868 3.292 26.802", "Si 3.790 4.398 27.598", "Si 3.779 4.390 29.958", "Si -1.992 5.516 30.714", "Si 3.826 4.420 18.168", "Si 3.816 4.414 20.524", "Si -1.961 5.526 21.309", "Si -1.971 5.521 23.665", "Si -0.047 6.629 24.452", "Si -0.057 6.624 26.810", "Si 5.715 1.072 27.592", "Si 5.705 1.070 29.948", "Si -0.067 2.164 30.751", "Si 1.819 5.486 33.047", "Si 3.741 6.573 33.823", "Si 3.695 6.421 36.164", "Si 1.724 1.020 36.785", "Si 3.782 2.175 33.131", "Si -1.988 3.306 33.880", "Si -1.977 3.385 36.223", "Si -0.073 4.301 37.346", "Si -2.002 5.502 33.064", "Si -0.084 6.598 33.890", "Si -0.115 6.504 36.264", "Si 5.687 1.087 36.882", "Si -0.074 2.166 33.117", "Si 1.849 3.294 33.885", "Si 1.829 3.356 36.241", "Si 3.788 4.262 37.285", "Ti 3.998 0.151 38.922", "Ti 2.049 1.096 41.240", "Ti 1.958 4.374 42.441", "Ti 4.026 3.503 39.946", "Si 0.036 5.865 41.371", "Si 1.381 2.096 38.854", "Si 1.911 5.198 39.941", "Si 3.922 2.569 42.385", "Ti 3.877 0.182 43.746", "Si 1.948 2.006 43.780", "Ti -0.173 0.020 38.824", "Ti 5.821 0.963 41.360", "Ti -1.903 4.415 42.415", "Ti -0.163 3.619 39.946", "Si 3.867 5.860 41.335", "Si 5.871 1.987 39.038", "Si -1.933 5.470 39.875", "Si 0.033 2.555 42.325", "Ti 0.013 0.170 43.727", "Si 5.816 2.025 43.805", "Ti 1.956 1.053 46.171", "Ti 1.955 4.387 47.309", "Ti 3.865 3.509 44.864", "Si 0.028 5.881 46.238", "Si 1.953 5.349 44.812", "Si 3.876 2.545 47.245", "Ti 3.863 0.171 48.615", "Ti 1.947 1.044 51.079", "Ti 1.939 4.351 52.161", "Ti 3.863 3.513 49.748", "Si 0.015 5.882 51.120", "Si 1.944 2.008 48.685", "Si 1.942 5.353 49.681", "Si 3.861 2.543 52.134", "Ti 3.848 0.161 53.492", "Ti 3.848 3.495 54.625", "Si 1.923 2.001 53.555", "Si 1.923 5.335 54.562", "Ti 5.808 1.049 46.176", "Ti -1.895 4.388 47.311", "Ti 0.032 3.511 44.855", "Si 3.881 5.882 46.238", "Si -1.900 5.344 44.808", "Si 0.027 2.549 47.240", "Ti 0.018 0.173 48.616", "Ti 5.796 1.044 51.081", "Ti -1.912 4.352 52.162", "Ti 0.015 3.511 49.747", "Si 3.865 5.884 51.120", "Si 5.794 2.007 48.685", "Si -1.909 5.350 49.683", "Si 0.011 2.543 52.133", "Ti -0.002 0.161 53.492", "Ti -0.002 3.495 54.625", "Si 5.773 2.001 53.555", "Si -1.926 5.335 54.562", "O 2.925 1.841 39.488"]}, "notes_on_the_results": {"warnings": ["HSE06 puts another of the sites 0.11 eV under r²SCAN's lowest, which the main values keep."]}, "run_times": ["r²SCAN relaxation in our DFT code, 29 runs (140 to 141 atoms): 146 to 472 s each on 16 vCPUs (AMD EPYC).", "search of the dopant's sites with the learned potential PET-MAD (140 atoms): 582 s on 16 vCPUs (AMD EPYC).", "r²SCAN single point in our DFT code, 20 runs (2 to 141 atoms): 3 to 462 s each on 16 vCPUs (AMD EPYC).", "HSE06 single point in our DFT code, 10 runs (140 to 141 atoms): 190 to 345 s each on 32 vCPUs (AMD EPYC).", "r²SCAN relaxation in our DFT code, 4 runs (560 to 561 atoms): 638 to 1,241 s each on 60 vCPUs (Intel Xeon).", "r²SCAN single point in our DFT code, 4 runs (560 to 561 atoms): 340 to 1,026 s each on 60 vCPUs (AMD EPYC, Intel Xeon).", "r²SCAN band edges of a bulk crystal in our DFT code, 2 runs (2 atoms): 5 s each on 16 vCPUs (AMD EPYC).", "HSE06 band edges of a bulk crystal in our DFT code (2 atoms): 7 s on 16 vCPUs (AMD EPYC)."]}